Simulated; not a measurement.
{"step": "chain-C6* → CCCCC* + C*", "abbreviations": {"chain-C6": "a chain of bare carbon atoms, C6"}, "face": "RhAl(110)", "about": "Part of a survey of atoms and small clusters of C, B, Si and P, some with N or O, which a precursor or co-reactant might leave in the thermal atomic layer deposition of RhAl on itself. The slab was cut from the crystal at rev-vdW-DF2's lattice (a = 2.990 Å), and is 6.4 Å thick, with its lowest 50% of atoms held and Al and Rh outermost. In rev-vdW-DF2 it had the lowest surface energy of 8 endings of 5 low-index faces that aren't polar, each in its smallest cell, at chemical potentials midway between those of the film's equilibria with its two neighbouring solids. In rev-vdW-DF2's tests of this slab with Cl, CO and an adatom, a finer k-mesh than the energies' moved an energy of adsorption by up to 0.04 eV (2.3%), a wider cell (where the site was the same) by 0.009 eV (0.5%), and more held layers by 0.06 eV (3.7%), where the percentages are of those energies' mean size.", "method": "Plane-wave PAW DFT in our DFT code. rev-vdW-DF2 made the structures and vibrations, from starts that learned potentials proposed, and r²SCAN+rVV10, optB88-vdW and RPBE are single points on those structures. optB88-vdW is close kin to rev-vdW-DF2, so their agreement shows little, and RPBE has no dispersion, so it binds large fragments too weakly. A star marks what is adsorbed. Each fragment is alone in its cell on a clean face, where a film that grows is crowded and rough. Energies are electronic, with no zero-point energy unless they say so. The slab is Al32Rh32, with its lowest 32 atoms held, in a cell of 1.01 nm² by 22.5 Å, with a dipole correction. Its k-mesh is 2×2 shifted for structures and 3×3 for energies, which are extrapolated from a Gaussian smearing of 0.2 eV. Each energy had a search for lower electronic states. rev-vdW-DF2's also tested for a magnet, and the other methods have spin only where it found one. Wavenumbers are with the slab held still, so by the reduced mass the stretch of a bond to one of its atoms is too low, by up to about half where that atom is much the lighter. Reactants and products are each at their lowest found, and apart, from runs that aren't among those timed here. Atoms count as bonded within 1.22 times the sum of their covalent radii plus 0.1 Å, and hollows of different stacking aren't told apart.", "search": "The learned potential PET-MAD began 18 scans and 40 guesses with the bonds half made, and refined the lowest, which it also tried at 24 other places. Another learned potential climbed from 32 copies of the lowest tops. DFT tried 2 of the lowest paths, and a lower one may exist. Moves between sites and conformers are taken to be faster than the step. One calculator jumped between all these structures, which is the likely cause of any warning on its trajectory's energy.", "known_errors": ["Against 15 barriers of small molecules on Ru, Rh, Ir and NiAl, derived from measurements (three are those of functionals that match molecular beams, one of them RPBE), the mean absolute error was 0.41 eV (46% of the mean size) in rev-vdW-DF2, 0.50 (55%) in r²SCAN+rVV10, 0.35 (39%) in optB88-vdW and 0.16 (18%) in RPBE. On average rev-vdW-DF2 put the 7 from the gas 0.56 eV (77%) too low, the 5 splittings on the surface 0.29 eV (31%) too low and the 3 recombinations 0.28 eV (22%) too high. In rev-vdW-DF2, 29 differences between them of over 0.2 eV (0.87 on average) were 58% off, and 86% had the right sign. So rev-vdW-DF2 missed our pass mark (0.2 eV and 25%, with differences under 50% off and 85% right in sign). RPBE met it. Trends between faces are barely tested. No measured case had a halogen, a precursor or a large ligand, or was on Mo or a silicide.", "No measured case had B, Si, P, a bare cluster or a C–C scission, and the error in an energy of formation grows with each atom.", "A random 162 steps were searched again on PET-MAD alone, about three times as hard and from another seed. In rev-vdW-DF2 its top was over 0.1 eV lower (about 14% of a typical barrier) in 24, and that much higher in 11. Only 10 of the lower ones were converged saddles that lead to the products, and those were at most 0.5 eV lower.", "As a test of the program alone, VASP made r²SCAN+rVV10 single points on the same structures for 1099 steps of smaller fragments without spin. Its barriers differed from our DFT code's by a mean 0.004 eV (0.6% of their mean size), and by at most 0.03."], "outcome": "The top is a saddle that was converged on DFT's forces, with a negative curvature along its mode. DFT relaxations from its two sides gave the structures before and after it. Those could stop at 0.05 eV/Å, so either may be a shelf and no true minimum.", "top_above_the_reactants_eV": {"rev-vdW-DF2": 2.46, "r²SCAN+rVV10": 2.63, "optB88-vdW": 2.5, "RPBE": 2.43, "range": "0.20 eV, 8% of their mean size (0.17 eV without RPBE)"}, "reaction_energy_eV": {"rev-vdW-DF2": 1.27, "r²SCAN+rVV10": 1.35, "optB88-vdW": 1.29, "RPBE": 1.45, "range": "0.18 eV, 13% of their mean size (0.08 eV without RPBE)", "signs": "agree"}, "rates": {"about": "By transition-state theory, at kT/h over the highest in free energy of the top and the two sides, with no tunnelling, diffusion or count of equivalent paths. Where two fragments meet, a constant is per site, and is to be multiplied by both coverages. The adsorbate's atoms vibrate harmonically on a rigid slab, with imaginary modes and those under 50 cm⁻¹ raised to that, which understates the entropy of what is loosely bound.", "°C": [200, 300, 400], "forward": {"rev-vdW-DF2_zero_point_change_to_the_top_eV": -0.06, "rev-vdW-DF2_prefactor_over_the_top_at_300_°C_per_s": "2.2e+12", "log10_rate_constant_per_s": {"rev-vdW-DF2": [-13.2, -8.7, -5.6], "r²SCAN+rVV10": [-15.0, -10.2, -6.9], "optB88-vdW": [-13.7, -9.1, -5.9], "RPBE": [-12.9, -8.5, -5.4], "range": [2.1, 1.7, 1.5], "range_without_RPBE": [1.8, 1.5, 1.3]}}, "backward": {"rev-vdW-DF2_zero_point_change_to_the_top_eV": -0.03, "rev-vdW-DF2_prefactor_over_the_top_at_300_°C_per_s": "6.4e+12", "log10_rate_constant_per_s": {"rev-vdW-DF2": [0.5, 2.7, 4.2], "r²SCAN+rVV10": [-0.5, 1.8, 3.5], "optB88-vdW": [0.2, 2.4, 4.0], "RPBE": [2.7, 4.5, 5.7], "range": [3.2, 2.7, 2.2], "range_without_RPBE": [1.0, 0.9, 0.7]}}}, "in_rev-vdW-DF2": {"apart": {"chain-C6*": "C to 1 Al and 2 Rh (×2); C to 2 Rh (×2)", "C*": "C to 2 Al and 2 Rh", "CCCCC*": "C to 1 Al and 2 Rh (×2); C to 1 Al"}, "along_the_path": {"before": {"eV_against_the_top_on_the_structures_mesh": -2.27, "parting_C5–C6_Å": 1.29, "bonded": "C to 1 Al and 2 Rh (×2); C to 1 Rh (×2)"}, "top": {"eV_against_the_top_on_the_structures_mesh": 0.0, "parting_C5–C6_Å": 2.18, "bonded": "C to 1 Al and 2 Rh; C to 1 Rh; C to 1 Al; C to 2 Al and 1 Rh; C to 2 Al and 2 Rh"}, "after": {"eV_against_the_top_on_the_structures_mesh": -0.56, "parting_C5–C6_Å": 3.31, "bonded": "C to 1 Al and 2 Rh; C to 1 Al and 1 Rh; C to 1 Al; C to 2 Al and 1 Rh; C to 2 Al and 2 Rh"}}, "at_the_top": {"bonds_to_the_slab_Å": {"C1–Rh(s)": [2.07, 2.31], "C1–Al(s)": [2.12], "C2–Rh(s)": [2.45], "C4–Al(s)": [2.4], "C5–Al(s)": [1.97, 2.25], "C5–Rh(s)": [2.36], "C6–Rh(s)": [1.88, 1.91], "C6–Al(s)": [2.42, 2.47]}, "own_bonds_Å": {"C1–C2": 1.3, "C2–C3": 1.34, "C3–C4": 1.28, "C4–C5": 1.34}, "bader_charge_e": -2.6, "bader_charges_e": {"C1": -0.57, "C2": -0.3, "C3": 0.05, "C4": -0.31, "C5": -0.86, "C6": -0.61}, "work_function_eV": {"clean": 5.05, "with_it": 5.32}, "d_band_centre_of_the_bonded_atoms_when_clean_eV": -1.61, "largest_move_of_a_slab_atom_Å": 0.33, "wavenumbers_cm-1": "316i 110 150 189 221 278 300 339 390 397 421 443 522 548 917 1315 1760 1790", "structure_Å": "C1 0.00 0.00 1.37; C2 0.46 1.03 2.01; C3 0.87 2.18 2.56; C4 1.34 3.32 2.20; C5 1.85 4.33 1.49; C6 3.97 4.50 1.08; Al(s) -1.34 0.98 0.05; Rh(s) 1.47 0.81 -0.21; Rh(s) -0.28 -1.48 -0.06; Al(s) 0.47 3.40 -0.03; Al(s) 2.08 5.88 0.29; Rh(s) 3.18 3.26 -0.14; Al(s) 5.77 3.26 0.05; Rh(s) 4.75 5.78 -0.07"}}, "run_times": ["a search for a fragment's poses with the learned potential PET-MAD (70 atoms): 290 s on 16 vCPUs (Intel Xeon).", "a search for a step's saddles with the learned potential PET-MAD (70 atoms): 376 s on 16 vCPUs (AMD EPYC).", "rev-vdW-DF2 search for a saddle and its ends in our DFT code, with the learned potential PET-MAD choosing the steps (70 atoms): 657 s on 16 vCPUs (Intel Xeon).", "rev-vdW-DF2 relaxation of a slab in our DFT code (64 atoms): 21 s on 16 vCPUs (AMD EPYC).", "rev-vdW-DF2 single point on a slab in our DFT code, with a search for lower electronic states, 3 runs (64 to 70 atoms): 12 to 496 s each on 16 vCPUs (AMD EPYC, Intel Xeon).", "r²SCAN+rVV10 single point on a slab in our DFT code, with a search for lower electronic states, 2 runs (64 to 70 atoms): 55 to 117 s each on 16 vCPUs (AMD EPYC).", "optB88-vdW single point on a slab in our DFT code, with a search for lower electronic states, 2 runs (64 to 70 atoms): 19 to 59 s each on 16 vCPUs (AMD EPYC, Intel Xeon).", "RPBE single point on a slab in our DFT code, with a search for lower electronic states, 2 runs (64 to 70 atoms): 16 to 22 s each on 16 vCPUs (AMD EPYC).", "searches for saddles and their ends with a learned potential, and not DFT (70 atoms): 20 s on one shared H100.", "rev-vdW-DF2 force constants of an adsorbate by finite differences in our DFT code (70 atoms): 668 s on 16 vCPUs (Intel Xeon)."]}